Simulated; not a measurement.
{"formula": "InVF2", "space_group": "R-3m", "property": "electric field gradients and quadrupole couplings", "method": {"name": "r²SCAN+U+rVV10 (U = 1 eV on V)", "program": "dft", "known_error": "In our tests on 74 crystals, none a known magnet or with a U, 83 quadrupole couplings lay typically 10% from the measured ones, but small ones can be far off, and in four salts with nearly degenerate d orbitals Fe's Mössbauer splittings were mostly 1.6 to 3 times too large."}, "notes": ["The gradients are for atoms at rest. Vzz is the tensor's principal value of largest size. A coupling is the size of eQVzz/h, for the isotope's tabulated quadrupole moment Q (Stone, IAEA, INDC(NDS)-0833, 2021).", "Spin–orbit coupling is left out, which can move the gradients at and beside In. In our tests it moved some heavy elements' by next to nothing, and Bi's in Bi₂Se₃ by over half.", "The gradients are those of the magnetic state, whose order, uneven filling of the orbitals or slight distortion can give a site a gradient or an asymmetry that the structure's symmetry forbids. Where it makes a site's atoms differ, the largest is given. An NQR line leaves out the hyperfine field of that order, which would split it.", "The remaining notes are on the crystal's structure and ground state.", "r²SCAN+U+rVV10 can choose the wrong magnetic order, or give one to a crystal that really has none."], "caution": "Some of these results are doubtful; see the notes after them.", "structure": {"cell": {"a": 3.198, "c": 24.943}, "sites": [["In", "3a", 0, 0, 0], ["V", "3b", 0, 0, 0.5], ["F", "6c", 0, 0, 0.1276]], "relaxed_in": "r²SCAN+U+rVV10 (U = 1 eV on V)", "starting_structure": "a calculated one from the Alexandria database"}, "values": {"sites": {"In": {"Vzz_1e21_V_per_m2": 14.9, "asymmetry": 0.08, "Vzz_axis": "along c (towards a neighbouring F)", "isotope": "115In", "quadrupole_coupling_size_MHz": 278, "highest_NQR_line_MHz": 46.3}, "V": {"Vzz_1e21_V_per_m2": 1.28, "asymmetry": 0.23, "isotope": "51V", "quadrupole_coupling_size_MHz": 1.61, "highest_NQR_line_MHz": 0.343}, "F": {"Vzz_1e21_V_per_m2": -3.54, "asymmetry": 0.09}}}, "ground_state": {"method": "r²SCAN+U+rVV10", "program": "dft", "energy_above_hull_meV_per_atom": 211, "magnetic_order": "antiferromagnetic"}, "notes_on_the_results": {"notes": ["By Löwdin's projections, In's p orbital along the axis of Vzz holds 0.41 electrons, and the two across it 0.61 each on average. These counts move charge from anions to cations, so they compare only between sites with like neighbours, and to about 0.03 electron. In our tests an imbalance of under 0.2 electron followed the gradient poorly.", "At V and F, a coarser mesh of k-points may change the gradient by up to a quarter, or by 0.04 × 10²¹ V/m² where it is small.", "The remaining notes are on the crystal's structure and ground state.", "The crystal's strongest bonds, judged by their lengths, formed layers before its relaxation, and now form a three-dimensional network.", "In its magnetic order, a distortion strains the crystal by up to 1.1%, which is averaged out in the structure that is given.", "The electrons with a U may settle in several states, and this is the lowest that a search found in this cell.", "The crystal comes out as a metal with its U, which suits insulators: a U favours moments, and an order of charges or orbitals that would open a gap can be missed."]}, "run_times": {"this_property": ["r²SCAN+U+rVV10 single point with electric field gradients, 2 runs (8 atoms, spin-polarised): 60 s (1,440 k-points) and 2.0 min (2,750 k-points) on 16 vCPUs (AMD EPYC).", "r²SCAN+U+rVV10 single point (8 atoms, 1,728 k-points, spin-polarised): 96 s on 16 vCPUs (AMD EPYC).", "Together these used 74 vCPU-minutes."]}}